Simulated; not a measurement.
{"formula": "Ti3Bi2", "space_group": "R-3m", "property": "plasma frequency and Fermi velocity", "method": {"name": "r²SCAN", "program": "The DFT code and BoltzTraP2 26.3.1", "known_error": "In our tests on 28 metals, its plasma frequencies missed the measured ones by 13% in the median and were mostly too high, most of all in the magnets Fe and FeSn, at 1.7 and 2.6 times the measured."}, "notes": ["BoltzTraP2 interpolated the bands from 753 irreducible k-points. The sums over the Fermi surface are at 300 K, without spin–orbit coupling, averaged over magnetic domains. The plasma frequency is Drude's, unscreened. All electrons are taken to have one mean free path λ, which isn't calculated. Correlations that make electrons heavier are left out.", "These are the figures of the magnetic order that is given, and can change much with that order."], "caution": "The crystal's structure or ground state is in some doubt; see the notes after the results.", "values": {"plasma_frequency_eV": 1.91, "rms_fermi_velocity_1e5_m_per_s": 2.46, "resistivity_times_mean_free_path_1e-16_ohm_m2": 35.1, "lowest_plasma_frequency_eV": 1.35, "highest_plasma_frequency_eV": 2.14, "resistivity_times_mean_free_path_along_best_axis_1e-16_ohm_m2": 28.8, "resistivity_times_mean_free_path_along_worst_axis_1e-16_ohm_m2": 62.3}, "structure": {"cell": {"a": 5.98, "c": 20.895}, "sites": [["Ti", "18h", 0.1644, 0.8356, 0.2196], ["Bi", "6c", 0, 0, 0.0991], ["Bi", "6c", 0, 0, 0.3332]], "relaxed_in": "r²SCAN", "starting_structure": "a calculated one, made by putting other elements into a structure from the Materials Project or the Crystallography Open Database and relaxing it with the learned potential PET-OMat"}, "ground_state": {"method": "r²SCAN", "program": "dft", "energy_above_hull_meV_per_atom": 20, "magnetic_order": "antiferromagnetic"}, "notes_on_the_results": {"notes": ["The plasma frequency is 2.14 eV in the ab plane and 1.35 along c, with a root mean square of 1.91. On their own k-mesh, these sums have 0.50 states per eV and atom at the Fermi level.", "The resistivity times λ is 28.8 × 10⁻¹⁶ Ω m² in the ab plane and 62.3 along c, with a harmonic mean of 35.1.", "The remaining notes are on the crystal's structure and ground state.", "Only some starts reach its moments, and DFT often gives such a metal moments that the real one lacks, so this one's may not be real.", "In its magnetic order, a distortion strains the crystal by up to 1.0% and shifts atoms by up to 0.08 Å, which is averaged out in the structure that is given."]}, "run_times": {"this_property": ["r²SCAN single point with band energies, 4 runs (10 atoms, 480 k-points, spin-polarised): from 2.6 min (bands at 270 k-points) to 15 min (bands at 320 k-points) on 4 vCPUs, summing to 29 min.", "r²SCAN single point with band energies (10 atoms, 480 k-points, bands at 753 k-points, spin-polarised): 1.8 min on 16 vCPUs (AMD EPYC).", "BoltzTraP2, band interpolation and Boltzmann transport, 3 runs (10 atoms, 14 bands): from 8 s (114 irreducible k-points) to 8 s (753 irreducible k-points) on 4 vCPUs (Intel Xeon), summing to 24 s.", "Together these used 2.4 vCPU-hours."]}}